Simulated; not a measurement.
{"formula": "CoFe2O4", "space_group": "Imma", "property": "the elastic constants, and the bulk, shear and Young's moduli", "method": {"name": "small strains, starting from the crystal as relaxed in optB86b-vdW", "program": "VASP 6.6.1", "run_in": "optB86b-vdW", "as_run": ["VASP strained the relaxed crystal, in optB86b-vdW."], "in_general": "The cell is strained slightly along each independent direction, its atoms are relaxed, and the elastic constants are read from the stresses, in the ground state's own method and magnetic order. The moduli are Hill's means for a dense polycrystal at 0 K. They say how a perfect crystal gives at first, and nothing of when it yields or breaks. Our DFT code, VASP or ABINIT gives the forces and stresses, and our own scripts fit the constants to them. Outside our DFT code they also relax the atoms, and they correct VASP's stress for its cutoff.", "caveats": ["The ground state's runs didn't search the filling of the open d or f shell, so a state of lower energy, perhaps with a gap, may have been missed.", "The real crystal is a cubic spinel that is mostly inverse, with Co and Fe mixed on the octahedral sites. This is an ordered model of the wholly inverse one, in Imma, whose a and b axes lie at 45° to the cube's."]}, "notes": ["VASP strained the relaxed crystal, in optB86b-vdW."], "structure": {"cell": {"a": 5.749, "b": 5.873, "c": 8.2}, "sites": [["Co", "4a", 0, 0, 0], ["Fe", "4c", 0.25, 0.25, 0.25], ["Fe", "4e", 0, 0.25, 0.629], ["O", "8h", 0, 0.0083, 0.2398], ["O", "8i", 0.2262, 0.25, 0.006]], "relaxed_in": "optB86b-vdW", "starting_structure": "a guess, made by putting its elements into the structure of NiFe2O4 from the Materials Project"}, "values": {"bulk_modulus_in_GPa": null, "shear_modulus_in_GPa": null, "Young's_modulus_in_GPa": null}, "notes_on_the_results": {"notes": ["Stiffness: no result. A strained cell's calculation didn't finish."]}, "run_times": {"this_calculation": ["The learned potential PET-OMat, finite-difference Hessian to precondition DFT's relaxation, 3 runs (14 atoms): 11 s each on 4 vCPUs (AMD EPYC), summing to 33 s.", "VASP, optB86b-vdW relaxation in a fixed cell for the elastic constants, 2 runs (14 atoms, 10×10×10 k-mesh, spin-polarised, 6 steps): 2.4 to 3.3 h each on 16 vCPUs.", "VASP, optB86b-vdW relaxation in a fixed cell for the elastic constants, unfinished (14 atoms, 10×10×10 k-mesh, spin-polarised): 11 h on 16 vCPUs (AMD EPYC).", "Together these used 263 vCPU-hours."]}}